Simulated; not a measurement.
{"formula": "BiTaO4", "space_group": "Pnna", "property": "spin–orbit splittings at the band edges", "method": {"name": "r²SCAN with spin–orbit coupling", "program": "dft", "known_error": "In our tests on 11 semiconductors with no atom heavier than tellurium, r²SCAN's split-off energies were typically 5% under the measured ones (in Carrier and Wei, arXiv:cond-mat/0403409), while its gaps are usually too narrow, and its spin splittings have had only one test against measurement (Sakano et al., arXiv:1205.3005)."}, "notes": ["The bands, and so the gap, were made self-consistent with spin–orbit coupling, with no atom moved.", "The crystal has an inversion, which with time reversal keeps every level twofold, so no band's spins are split.", "The remaining notes are on the crystal's structure and ground state.", "With spin–orbit coupling a gap in r²SCAN is usually too narrow, so it needn't be nearer the real one than the gap without."], "structure": {"cell": {"a": 5.66, "b": 11.8, "c": 4.984}, "sites": [["Bi", "4c", 0.25, 0, 0.2209], ["Ta", "4d", 0.6363, 0.25, 0.25], ["O", "8e", 0.0848, 0.0977, 0.9123], ["O", "8e", 0.1435, 0.6959, 0.0059]], "relaxed_in": "r²SCAN", "starting_structure": "a measured one from the Crystallography Open Database"}, "values": {"r²SCAN_gap_without_the_coupling_eV": 3.54, "r²SCAN_gap_with_the_coupling_eV": 3.27, "valence_top_at": "Γ", "conduction_bottom_at": "Γ", "valence_spin_splitting_meV": 0, "valence_spin_splitting_coefficient_α_eV_Å": 0, "conduction_spin_splitting_meV": 0, "conduction_spin_splitting_coefficient_α_eV_Å": 0}, "measured": ["Measured on TaBiO4 (P-1): band gap 3.06 eV (powder, UV-vis diffuse reflectance).", "Measured on BiTaO4 (phase not stated): band gap 2.6 eV."], "ground_state": {"method": "r²SCAN", "program": "dft", "energy_above_hull_meV_per_atom": 0, "magnetic_order": "none"}, "notes_on_the_results": {"notes": ["Without the coupling, neither edge is a threefold level that lies clear of the other bands, so no split-off energy is given.", "The remaining notes are on the crystal's structure and ground state.", "Without spin–orbit coupling, a wide gap in r²SCAN of an oxide of Bi is typically within about 10% of the measured edge of absorption."]}, "run_times": {"this_property": ["r²SCAN+SOC single point with band energies (24 atoms, 24 k-points, with a search for the band edges): 9.7 min on 16 vCPUs (AMD EPYC)."]}}